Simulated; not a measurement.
{"formula": "Ba4SeS3", "space_group": "P2/m", "property": "band gap under pressure", "method": {"name": "r²SCAN+rVV10, from cells of slightly less and more volume with the shape and atoms relaxed, at 0 K", "program": "dft", "known_error": "In our tests of r²SCAN on nine mostly stiff crystals without moments, the gap's dE/d ln V was on average 1.0 eV from the measured one and its dE/dP 7 meV per GPa, though a soft crystal's error per GPa can be many times that."}, "notes": ["The remaining notes are on the crystal's structure and ground state.", "The gap in r²SCAN+rVV10 is typically 20 to 30% too narrow, by our tests."], "caution": "Some of these results are doubtful; see the notes after them.", "values": {"gap_slope_with_pressure_meV_per_GPa": -23.1, "gap_slope_with_log_volume_eV": 0.99, "least_direct_gap_slope_with_log_volume_eV": 0.92, "hydrostatic_bulk_modulus_GPa": 42.8}, "structure": {"cell": {"a": 7.65, "b": 4.412, "c": 7.815, "beta": 90.03}, "sites": [["Ba", "2m", 0.3375, 0, 0.2501], ["Ba", "2n", 0.1704, 0.5, 0.7427], ["Se", "1a", 0, 0, 0], ["S", "1c", 0, 0, 0.5], ["S", "1e", 0.5, 0.5, 0], ["S", "1h", 0.5, 0.5, 0.5]], "relaxed_in": "r²SCAN+rVV10", "starting_structure": "a calculated one from the Open Quantum Materials Database"}, "ground_state": {"method": "r²SCAN+rVV10", "program": "dft", "energy_above_hull_meV_per_atom": 71, "band_gap_eV": 2.1, "magnetic_order": "none"}, "notes_on_the_results": {"notes": ["With 2% less and more volume (steps of 0.02 in ln V), and the shape and atoms relaxed, the pressure changes by +0.89 and −0.82 GPa, which is a bulk modulus of 42.8 GPa. Each 1% of volume changes a by 0.37%, b by 0.38% and c by 0.24%, and the angles too.", "The r²SCAN+rVV10 gap changes by −20 meV when squeezed and by +19 meV when stretched, so dE/d ln V is 0.99 eV and dE/dP is −23.1 meV per GPa.", "The least direct gap changes by −19 meV when squeezed and by +18 meV when stretched, so its dE/d ln V is 0.92 eV and its dE/dP is −21.5 meV per GPa.", "A slope of under 1 eV in the volume is within the method's error, so even its sign is unsure.", "The remaining notes are on the crystal's structure and ground state.", "Another structure of this formula, one from Alexandria in space group Cmmm, lies 66 meV per atom below the crystal."]}, "run_times": {"this_property": ["r²SCAN+rVV10 relaxation in a fixed cell, 7 runs (8 atoms, 168 k-points): from 7 s (1 step) to 12 s (3 steps) on 16 vCPUs (AMD EPYC), summing to 65 s.", "r²SCAN+rVV10 single point with band energies, 3 runs (8 atoms): from 19 s (45 k-points, bands at 58 k-points) to 23 s (36 k-points, bands at 45 k-points) on 4 vCPUs (Intel Xeon), summing to 62 s.", "Together these used 21 vCPU-minutes."]}}